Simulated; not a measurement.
{"formula": "Ce4CS3", "space_group": "P2/c", "property": "electric field gradients and quadrupole couplings", "method": {"name": "r²SCAN", "program": "dft", "known_error": "In our tests on 74 crystals, none a known magnet or with a U, 83 quadrupole couplings lay typically 10% from the measured ones, but small ones can be far off, and in four salts with nearly degenerate d orbitals Fe's Mössbauer splittings were mostly 1.6 to 3 times too large."}, "notes": ["The gradients are for atoms at rest. Vzz is the tensor's principal value of largest size. A coupling is the size of eQVzz/h, for the isotope's tabulated quadrupole moment Q (Stone, IAEA, INDC(NDS)-0833, 2021). A site's number counts its element's sites in the structure's order.", "Spin–orbit coupling is left out, which can move the gradients at and beside Ce. In our tests it moved some heavy elements' by next to nothing, and Bi's in Bi₂Se₃ by over half.", "The remaining notes are on the crystal's structure and ground state.", "r²SCAN leaves the 4f electron of trivalent Ce at the Fermi level, which can make an insulator a metal. A partly filled 4f shell has several states in r²SCAN, and a calculation can end in one that is up to 0.1 eV per atom above the lowest.", "r²SCAN can give a metal moments that are too large, or that the real one lacks, and can choose the wrong order."], "caution": "Some of these results are doubtful; see the notes after them.", "values": {"sites": {"Ce1": {"Vzz_1e21_V_per_m2": null}, "Ce2": {"Vzz_1e21_V_per_m2": null}, "C": {"Vzz_1e21_V_per_m2": -0.09, "asymmetry": 0.52}, "S1": {"Vzz_1e21_V_per_m2": -0.26, "asymmetry": 0.72, "Vzz_axis": "at 44° to its shortest bond (to Ce)", "isotope": "33S", "quadrupole_coupling_size_MHz": 0.441, "highest_NQR_line_MHz": 0.239}, "S2": {"Vzz_1e21_V_per_m2": -1.89, "asymmetry": 0.03, "Vzz_axis": "towards a neighbouring Ce", "isotope": "33S", "quadrupole_coupling_size_MHz": 3.18, "highest_NQR_line_MHz": 1.59}, "S3": {"Vzz_1e21_V_per_m2": 1.68, "asymmetry": 0.12, "Vzz_axis": "towards a neighbouring Ce", "isotope": "33S", "quadrupole_coupling_size_MHz": 2.82, "highest_NQR_line_MHz": 1.41}}}, "structure": {"cell": {"a": 7.042, "b": 8.092, "c": 6.926, "beta": 109.46}, "sites": [["Ce", "4g", 0.2214, 0.1104, 0.0027], ["Ce", "4g", 0.2343, 0.3558, 0.481], ["C", "2e", 0, 0.1289, 0.25], ["S", "2e", 0, 0.6252, 0.25], ["S", "2f", 0.5, 0.3758, 0.25], ["S", "2f", 0.5, 0.8749, 0.25]], "relaxed_in": "r²SCAN", "starting_structure": "a calculated one from the Alexandria database"}, "ground_state": {"method": "r²SCAN", "program": "dft", "energy_above_hull_meV_per_atom": 0, "magnetic_order": "antiferromagnetic", "kind_of_order_is_decided_in_this_method": false}, "notes_on_the_results": {"notes": ["In 10²¹ V/m², Vzz comes out as +2.9 (asymmetry 0.98) at Ce1 and −3.77 (asymmetry 0.40) at Ce2. That isn't given as a value, since the f shell may be partly filled, and this calculation can't be relied on for which of its orbitals are filled.", "By Löwdin's projections, S1's p orbital along the axis of Vzz holds 1.56 electrons, and the two across it 1.54 each on average; S2's p orbital along the axis of Vzz holds 1.56 electrons, and the two across it 1.57 each on average; S3's p orbital along the axis of Vzz holds 1.55 electrons, and the two across it 1.55 each on average. These counts move charge from anions to cations, so they compare only between sites with like neighbours, and to about 0.03 electron. In our tests an imbalance of under 0.2 electron followed the gradient poorly.", "At C, a coarser mesh of k-points may change the gradient by up to a quarter, or by 0.04 × 10²¹ V/m² where it is small.", "The gradients are those of the magnetic state, whose order, uneven filling of the orbitals or slight distortion can give a site a gradient or an asymmetry that the structure's symmetry forbids. Where it makes a site's atoms differ, the largest is given. Vzz runs from −2.84 to +2.90 at Ce1 and from −3.77 to −3.41 at Ce2. An NQR line leaves out the hyperfine field of that order, which would split it.", "Where the asymmetry is near 1, Vzz's sign and axis say little.", "The remaining notes are on the crystal's structure and ground state.", "The magnetic order is undecided, since the lowest states are too close to rank with confidence."]}, "run_times": {"this_property": ["r²SCAN single point with electric field gradients (32 atoms, 150 k-points, spin-polarised): 27 min on 16 vCPUs (AMD EPYC).", "r²SCAN single point with electric field gradients (32 atoms, 72 k-points, spin-polarised): 12 min on 32 vCPUs (Intel Xeon).", "r²SCAN single point (32 atoms, 108 k-points, spin-polarised): 27 min on 16 vCPUs (Intel Xeon).", "Together these used 21 vCPU-hours."]}}